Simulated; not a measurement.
{"formula": "CuAlCOCl4", "space_group": "P-1", "property": "infrared spectrum", "method": {"name": "r²SCAN+rVV10, from the harmonic vibrations at Γ and the Born charges, with the response to a field in r²SCAN", "program": "dft", "known_error": "In our tests of r²SCAN on 200 measured infrared and Raman lines of 41 crystals, half of the frequencies were within 1.6% and nine in ten within 7%, soft ones worst, but no intensity was compared with a measurement."}, "notes": ["By symmetry, the optical modes are 24Ag, seen in Raman spectra alone; and 21Au, seen in infrared spectra alone.", "Only a few kinds of bond are examined in naming a mode's motion, so it may also stretch others.", "The lines are at their harmonic, transverse frequencies. Stability away from Γ wasn't calculated. Intensities are areas, averaged over directions and for a mole of the formula as it's written. A relative one has the largest as 100, and is null where symmetry forbids the line. Only the main shares of the kinetic energy are given.", "The remaining notes are on the crystal's structure and ground state.", "r²SCAN binds monovalent Cu in halides too weakly against divalent Cu and the metal, by 0.3 to 0.5 eV for each Cu atom in our tests against measurement. So it makes the real CuCl, CuBr and CuI unstable, and halides with less Cu too stable.", "r²SCAN+rVV10 puts Cu's and Ag's filled d levels too high, so such a compound's gap is typically 1 to 2 eV too narrow, and can close."], "caution": "The crystal's structure or ground state is in some doubt; see the notes after the results.", "values": {"infrared_active_lines": 21, "strongest_line_cm-1": 2159, "its_intensity_km_per_mol": 797, "total_intensity_km_per_mol": 1848, "highest_polar_longitudinal_frequency_cm-1": 2177, "lines": [{"frequency_cm-1": 34, "symmetry": "Au", "relative_intensity": 0, "raman_active": false, "kinetic_energy": "Cl 89%"}, {"frequency_cm-1": 37, "symmetry": "Ag", "relative_intensity": null, "raman_active": true, "kinetic_energy": "Cl 47%, Cu 23%"}, {"frequency_cm-1": 53, "symmetry": "Ag", "relative_intensity": null, "raman_active": true, "kinetic_energy": "Cu 46%, Cl 34%"}, {"frequency_cm-1": 55, "symmetry": "Ag", "relative_intensity": null, "raman_active": true, "kinetic_energy": "Cl 61%, Cu 26%"}, {"frequency_cm-1": 64, "symmetry": "Ag", "relative_intensity": null, "raman_active": true, "kinetic_energy": "Cl 48%, Cu 34%"}, {"frequency_cm-1": 68, "symmetry": "Au", "relative_intensity": 0, "raman_active": false, "kinetic_energy": "Cl 65%, Cu 29%"}, {"frequency_cm-1": 68, "symmetry": "Ag", "relative_intensity": null, "raman_active": true, "kinetic_energy": "Cl 61%, Cu 17%"}, {"frequency_cm-1": 72, "symmetry": "Au", "relative_intensity": 4, "raman_active": false, "kinetic_energy": "Cu 54%, Cl 27%, O 18%"}, {"frequency_cm-1": 77, "symmetry": "Ag", "relative_intensity": null, "raman_active": true, "kinetic_energy": "Cl 64%, Cu 22%"}, {"frequency_cm-1": 81, "symmetry": "Au", "relative_intensity": 0, "raman_active": false, "kinetic_energy": "Cl 66%, O 27%"}, {"frequency_cm-1": 87, "symmetry": "Ag", "relative_intensity": null, "raman_active": true, "kinetic_energy": "Cl 43%, Cu 38%"}, {"frequency_cm-1": 100, "symmetry": "Au", "relative_intensity": 0, "raman_active": false, "kinetic_energy": "Cl 44%, Cu 35%"}, {"frequency_cm-1": 104, "symmetry": "Ag", "relative_intensity": null, "raman_active": true, "kinetic_energy": "Cl 46%, O 36%"}, {"frequency_cm-1": 104, "symmetry": "Au", "relative_intensity": 0, "raman_active": false, "kinetic_energy": "Cl 44%, O 42%"}, {"frequency_cm-1": 116, "symmetry": "Ag", "relative_intensity": null, "raman_active": true, "kinetic_energy": "O 54%, Cl 27%", "motion": "shifts CO groups"}, {"frequency_cm-1": 120, "symmetry": "Au", "relative_intensity": 0, "raman_active": false, "kinetic_energy": "O 47%, Cl 39%"}, {"frequency_cm-1": 124, "symmetry": "Ag", "relative_intensity": null, "raman_active": true, "kinetic_energy": "Cl 78%"}, {"frequency_cm-1": 134, "symmetry": "Au", "relative_intensity": 0, "raman_active": false, "kinetic_energy": "Cl 53%, Cu 29%"}, {"frequency_cm-1": 138, "symmetry": "Ag", "relative_intensity": null, "raman_active": true, "kinetic_energy": "Cl 73%, Al 18%"}, {"frequency_cm-1": 147, "symmetry": "Au", "relative_intensity": 1, "raman_active": false, "kinetic_energy": "Cl 80%"}, {"frequency_cm-1": 148, "symmetry": "Ag", "relative_intensity": null, "raman_active": true, "kinetic_energy": "Cl 81%"}, {"frequency_cm-1": 167, "symmetry": "Au", "relative_intensity": 0, "raman_active": false, "kinetic_energy": "Cl 73%, Al 15%"}, {"frequency_cm-1": 170, "symmetry": "Au", "relative_intensity": 6, "raman_active": false, "kinetic_energy": "Cl 82%"}, {"frequency_cm-1": 174, "symmetry": "Ag", "relative_intensity": null, "raman_active": true, "kinetic_energy": "Cl 76%, Cu 16%"}, {"frequency_cm-1": 181, "symmetry": "Ag", "relative_intensity": null, "raman_active": true, "kinetic_energy": "Cl 89%"}, {"frequency_cm-1": 213, "symmetry": "Au", "relative_intensity": 5, "raman_active": false, "kinetic_energy": "Cl 77%"}, {"frequency_cm-1": 217, "symmetry": "Ag", "relative_intensity": null, "raman_active": true, "kinetic_energy": "Cl 79%"}, {"frequency_cm-1": 231, "symmetry": "Ag", "relative_intensity": null, "raman_active": true, "kinetic_energy": "Cl 85%"}, {"frequency_cm-1": 242, "symmetry": "Au", "relative_intensity": 2, "raman_active": false, "kinetic_energy": "Cl 85%"}, {"frequency_cm-1": 324, "symmetry": "Ag", "relative_intensity": null, "raman_active": true, "kinetic_energy": "C 78%", "motion": "turns CO groups"}, {"frequency_cm-1": 325, "symmetry": "Au", "relative_intensity": 0, "raman_active": false, "kinetic_energy": "C 77%", "motion": "turns CO groups"}, {"frequency_cm-1": 330, "symmetry": "Ag", "relative_intensity": null, "raman_active": true, "kinetic_energy": "C 66%, Cl 19%", "motion": "turns CO groups"}, {"frequency_cm-1": 331, "symmetry": "Au", "relative_intensity": 0, "raman_active": false, "kinetic_energy": "C 65%, Cl 19%", "motion": "turns CO groups"}, {"frequency_cm-1": 351, "symmetry": "Au", "relative_intensity": 2, "raman_active": false, "kinetic_energy": "Cl 81%, C 15%"}, {"frequency_cm-1": 351, "symmetry": "Ag", "relative_intensity": null, "raman_active": true, "kinetic_energy": "Cl 84%"}, {"frequency_cm-1": 448, "symmetry": "Au", "relative_intensity": 12, "raman_active": false, "kinetic_energy": "O 29%, C 21%, Al 20%"}, {"frequency_cm-1": 450, "symmetry": "Ag", "relative_intensity": null, "raman_active": true, "kinetic_energy": "O 39%, C 28%, Cu 27%", "motion": "shifts CO groups"}, {"frequency_cm-1": 453, "symmetry": "Au", "relative_intensity": 38, "raman_active": false, "kinetic_energy": "Al 56%, Cl 30%"}, {"frequency_cm-1": 459, "symmetry": "Ag", "relative_intensity": null, "raman_active": true, "kinetic_energy": "Al 64%, Cl 34%"}, {"frequency_cm-1": 464, "symmetry": "Au", "relative_intensity": 24, "raman_active": false, "kinetic_energy": "Al 50%, Cl 31%"}, {"frequency_cm-1": 470, "symmetry": "Ag", "relative_intensity": null, "raman_active": true, "kinetic_energy": "Al 61%, Cl 32%"}, {"frequency_cm-1": 534, "symmetry": "Au", "relative_intensity": 34, "raman_active": false, "kinetic_energy": "Al 66%, Cl 34%"}, {"frequency_cm-1": 535, "symmetry": "Ag", "relative_intensity": null, "raman_active": true, "kinetic_energy": "Al 65%, Cl 34%"}, {"frequency_cm-1": 2158, "symmetry": "Ag", "relative_intensity": null, "raman_active": true, "kinetic_energy": "C 60%, O 40%", "motion": "stretches C–O"}, {"frequency_cm-1": 2159, "symmetry": "Au", "relative_intensity": 100, "raman_active": false, "kinetic_energy": "C 60%, O 40%", "motion": "stretches C–O"}]}, "structure": {"cell": {"a": 6.889, "b": 6.664, "c": 8.443, "alpha": 69.93, "beta": 84.7, "gamma": 86.1}, "sites": [["Cu", "2i", 0.2421, 0.0266, 0.2256], ["Al", "2i", 0.2497, 0.214, 0.7612], ["C", "2i", 0.2639, 0.294, 0.2265], ["O", "2i", 0.2859, 0.4562, 0.2359], ["Cl", "2i", 0.0195, 0.1814, 0.6139], ["Cl", "2i", 0.211, 0.4964, 0.8212], ["Cl", "2i", 0.2569, 0.9266, 0.9846], ["Cl", "2i", 0.4824, 0.7912, 0.3926]], "relaxed_in": "r²SCAN+rVV10", "starting_structure": "a calculated one from the Materials Cloud three-dimensional crystals database, as copied in the data set Massive Atomic Diversity"}, "ground_state": {"method": "r²SCAN+rVV10", "program": "dft", "energy_above_hull_meV_per_atom": 134, "magnetic_order": "none"}, "notes_on_the_results": {"notes": ["The Born charges, as means over directions and each element's atoms, are 0.77 for Cu, 2.47 for Al, 0.94 for C, −0.70 for O and −0.87 for Cl. A line's dipole needn't follow from the mean Born charges, since their principal values run from −0.14 to 1.34 for Cu, from −0.03 to 2.70 for C, from −1.92 to −0.05 for O and from −1.59 to −0.39 for Cl.", "The remaining notes are on the crystal's structure and ground state.", "The crystal's relaxation moved far from the starting structure."]}, "run_times": {"this_property": ["r²SCAN+rVV10 finite-difference Γ-point phonons with their ground state (16 atoms, 32 k-points): 4.1 min on 16 vCPUs (Intel Xeon).", "r²SCAN DFPT permittivity and Born charges with their ground state (16 atoms, 32 k-points, further k-points of its own for the field's response): 18 s on 16 vCPUs (AMD EPYC).", "Together these used 70 vCPU-minutes."]}}